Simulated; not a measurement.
{"formula": "VF5", "space_group": "Pnma", "property": "infrared spectrum", "method": {"name": "r²SCAN+rVV10, from the harmonic vibrations at Γ and the Born charges, with the response to a field in r²SCAN", "program": "dft", "known_error": "In our tests of r²SCAN on 200 measured infrared and Raman lines of 41 crystals, half of the frequencies were within 1.6% and nine in ten within 7%, soft ones worst, but no intensity was compared with a measurement."}, "notes": ["By symmetry, the optical modes are 21Ag + 15B1g + 21B2g + 15B3g, seen in Raman spectra alone; 20B1u + 14B2u + 20B3u, seen in infrared spectra alone; and 15Au, seen in neither.", "Only a few kinds of bond are examined in naming a mode's motion, so it may also stretch others.", "The lines are at their harmonic, transverse frequencies. Stability away from Γ wasn't calculated. Intensities are areas, averaged over directions and for a mole of the formula as it's written. A relative one has the largest as 100, and is null where symmetry forbids the line. Brackets give the direction of the field that is absorbed. Only the main shares of the kinetic energy are given.", "The remaining notes are on the crystal's structure and ground state.", "The gap of a halide in r²SCAN+rVV10 is typically 25 to 35% too narrow, by our tests."], "caution": "Some of these results are doubtful; see the notes after them.", "structure": {"cell": {"a": 7.327, "b": 5.378, "c": 15.786}, "sites": [["V", "4c", 0.045, 0.25, 0.1419], ["V", "4c", 0.1016, 0.25, 0.6206], ["F", "4c", 0.0152, 0.25, 0.7223], ["F", "4c", 0.0244, 0.25, 0.2509], ["F", "4c", 0.1507, 0.25, 0.0439], ["F", "4c", 0.2578, 0.25, 0.538], ["F", "8d", 0.0307, 0.5141, 0.4167], ["F", "8d", 0.1035, 0.5144, 0.8777], ["F", "8d", 0.233, 0.5007, 0.1686]], "relaxed_in": "r²SCAN+rVV10", "starting_structure": "a measured one from the Crystallography Open Database"}, "values": {"infrared_active_lines": 54, "strongest_line_cm-1": 766, "its_intensity_km_per_mol": 470, "total_intensity_km_per_mol": 2420, "highest_polar_longitudinal_frequency_cm-1": 851, "lines": [{"frequency_cm-1": 16, "symmetry": "B1g", "relative_intensity": null, "raman_active": true, "kinetic_energy": "F 76%, V 24%"}, {"frequency_cm-1": 20, "symmetry": "Ag", "relative_intensity": null, "raman_active": true, "kinetic_energy": "F 66%, V 34%"}, {"frequency_cm-1": 21, "symmetry": "B3u (∥ a)", "relative_intensity": 0, "raman_active": false, "kinetic_energy": "F 80%, V 20%"}, {"frequency_cm-1": 26, "symmetry": "B3g", "relative_intensity": null, "raman_active": true, "kinetic_energy": "F 100%"}, {"frequency_cm-1": 31, "symmetry": "B2g", "relative_intensity": null, "raman_active": true, "kinetic_energy": "F 80%, V 20%"}, {"frequency_cm-1": 35, "symmetry": "B1g", "relative_intensity": null, "raman_active": true, "kinetic_energy": "F 90%"}, {"frequency_cm-1": 35, "symmetry": "B1u (∥ c)", "relative_intensity": 0, "raman_active": false, "kinetic_energy": "F 69%, V 31%"}, {"frequency_cm-1": 37, "symmetry": "Ag", "relative_intensity": null, "raman_active": true, "kinetic_energy": "F 81%, V 19%"}, {"frequency_cm-1": 37, "symmetry": "Au", "relative_intensity": null, "raman_active": false, "kinetic_energy": "F 97%"}, {"frequency_cm-1": 41, "symmetry": "B2u (∥ b)", "relative_intensity": 0, "raman_active": false, "kinetic_energy": "F 100%"}, {"frequency_cm-1": 47, "symmetry": "Au", "relative_intensity": null, "raman_active": false, "kinetic_energy": "F 56%, V 44%"}, {"frequency_cm-1": 50, "symmetry": "B2g", "relative_intensity": null, "raman_active": true, "kinetic_energy": "F 66%, V 34%"}, {"frequency_cm-1": 50, "symmetry": "B1u (∥ c)", "relative_intensity": 0, "raman_active": false, "kinetic_energy": "F 80%, V 20%"}, {"frequency_cm-1": 53, "symmetry": "B3u (∥ a)", "relative_intensity": 0, "raman_active": false, "kinetic_energy": "F 67%, V 33%"}, {"frequency_cm-1": 53, "symmetry": "B3g", "relative_intensity": null, "raman_active": true, "kinetic_energy": "F 53%, V 47%"}, {"frequency_cm-1": 55, "symmetry": "B2g", "relative_intensity": null, "raman_active": true, "kinetic_energy": "F 75%, V 25%"}, {"frequency_cm-1": 65, "symmetry": "B1u (∥ c)", "relative_intensity": 0, "raman_active": false, "kinetic_energy": "F 90%"}, {"frequency_cm-1": 71, "symmetry": "Ag", "relative_intensity": null, "raman_active": true, "kinetic_energy": "F 79%, V 21%"}, {"frequency_cm-1": 74, "symmetry": "B3u (∥ a)", "relative_intensity": 0, "raman_active": false, "kinetic_energy": "F 93%"}, {"frequency_cm-1": 87, "symmetry": "B2u (∥ b)", "relative_intensity": 2, "raman_active": false, "kinetic_energy": "F 90%"}, {"frequency_cm-1": 89, "symmetry": "B1g", "relative_intensity": null, "raman_active": true, "kinetic_energy": "F 89%"}, {"frequency_cm-1": 89, "symmetry": "Au", "relative_intensity": null, "raman_active": false, "kinetic_energy": "F 90%"}, {"frequency_cm-1": 91, "symmetry": "B3g", "relative_intensity": null, "raman_active": true, "kinetic_energy": "F 89%"}, {"frequency_cm-1": 97, "symmetry": "B2g", "relative_intensity": null, "raman_active": true, "kinetic_energy": "F 80%, V 20%"}, {"frequency_cm-1": 99, "symmetry": "Ag", "relative_intensity": null, "raman_active": true, "kinetic_energy": "F 76%, V 24%"}, {"frequency_cm-1": 107, "symmetry": "B2u (∥ b)", "relative_intensity": 56, "raman_active": false, "kinetic_energy": "F 77%, V 23%"}, {"frequency_cm-1": 111, "symmetry": "B1g", "relative_intensity": null, "raman_active": true, "kinetic_energy": "F 77%, V 23%"}, {"frequency_cm-1": 123, "symmetry": "B3g", "relative_intensity": null, "raman_active": true, "kinetic_energy": "F 95%"}, {"frequency_cm-1": 126, "symmetry": "B1g", "relative_intensity": null, "raman_active": true, "kinetic_energy": "F 92%"}, {"frequency_cm-1": 127, "symmetry": "Au", "relative_intensity": null, "raman_active": false, "kinetic_energy": "F 96%"}, {"frequency_cm-1": 131, "symmetry": "B2u (∥ b)", "relative_intensity": 10, "raman_active": false, "kinetic_energy": "F 95%"}, {"frequency_cm-1": 140, "symmetry": "Au", "relative_intensity": null, "raman_active": false, "kinetic_energy": "F 92%"}, {"frequency_cm-1": 143, "symmetry": "B2u (∥ b)", "relative_intensity": 22, "raman_active": false, "kinetic_energy": "F 89%"}, {"frequency_cm-1": 144, "symmetry": "Au", "relative_intensity": null, "raman_active": false, "kinetic_energy": "F 83%, V 17%", "motion": "stretches V–F"}, {"frequency_cm-1": 146, "symmetry": "B3g", "relative_intensity": null, "raman_active": true, "kinetic_energy": "F 82%, V 18%", "motion": "stretches V–F"}, {"frequency_cm-1": 150, "symmetry": "B1u (∥ c)", "relative_intensity": 0, "raman_active": false, "kinetic_energy": "F 99%"}, {"frequency_cm-1": 152, "symmetry": "B2g", "relative_intensity": null, "raman_active": true, "kinetic_energy": "F 99%"}, {"frequency_cm-1": 160, "symmetry": "B3u (∥ a)", "relative_intensity": 0, "raman_active": false, "kinetic_energy": "F 97%"}, {"frequency_cm-1": 161, "symmetry": "Ag", "relative_intensity": null, "raman_active": true, "kinetic_energy": "F 97%"}, {"frequency_cm-1": 163, "symmetry": "B1g", "relative_intensity": null, "raman_active": true, "kinetic_energy": "F 95%"}, {"frequency_cm-1": 163, "symmetry": "B3g", "relative_intensity": null, "raman_active": true, "kinetic_energy": "F 97%"}, {"frequency_cm-1": 172, "symmetry": "Au", "relative_intensity": null, "raman_active": false, "kinetic_energy": "F 90%"}, {"frequency_cm-1": 176, "symmetry": "B3g", "relative_intensity": null, "raman_active": true, "kinetic_energy": "F 89%"}, {"frequency_cm-1": 181, "symmetry": "B2g", "relative_intensity": null, "raman_active": true, "kinetic_energy": "F 83%, V 17%"}, {"frequency_cm-1": 181, "symmetry": "B1u (∥ c)", "relative_intensity": 0, "raman_active": false, "kinetic_energy": "F 82%, V 18%"}, {"frequency_cm-1": 186, "symmetry": "B2u (∥ b)", "relative_intensity": 0, "raman_active": false, "kinetic_energy": "F 88%"}, {"frequency_cm-1": 187, "symmetry": "Ag", "relative_intensity": null, "raman_active": true, "kinetic_energy": "F 85%, V 15%"}, {"frequency_cm-1": 188, "symmetry": "B3u (∥ a)", "relative_intensity": 0, "raman_active": false, "kinetic_energy": "F 84%, V 16%"}, {"frequency_cm-1": 196, "symmetry": "B1g", "relative_intensity": null, "raman_active": true, "kinetic_energy": "F 89%"}, {"frequency_cm-1": 197, "symmetry": "B2u (∥ b)", "relative_intensity": 6, "raman_active": false, "kinetic_energy": "F 98%"}, {"frequency_cm-1": 197, "symmetry": "B1g", "relative_intensity": null, "raman_active": true, "kinetic_energy": "F 95%"}, {"frequency_cm-1": 198, "symmetry": "B3g", "relative_intensity": null, "raman_active": true, "kinetic_energy": "F 98%"}, {"frequency_cm-1": 199, "symmetry": "Au", "relative_intensity": null, "raman_active": false, "kinetic_energy": "F 99%"}, {"frequency_cm-1": 216, "symmetry": "B3u (∥ a)", "relative_intensity": 7, "raman_active": false, "kinetic_energy": "F 72%, V 28%"}, {"frequency_cm-1": 218, "symmetry": "B1u (∥ c)", "relative_intensity": 0, "raman_active": false, "kinetic_energy": "F 70%, V 30%"}, {"frequency_cm-1": 220, "symmetry": "Ag", "relative_intensity": null, "raman_active": true, "kinetic_energy": "F 73%, V 27%"}, {"frequency_cm-1": 221, "symmetry": "B2g", "relative_intensity": null, "raman_active": true, "kinetic_energy": "F 71%, V 29%"}, {"frequency_cm-1": 230, "symmetry": "Au", "relative_intensity": null, "raman_active": false, "kinetic_energy": "F 100%"}, {"frequency_cm-1": 239, "symmetry": "B3g", "relative_intensity": null, "raman_active": true, "kinetic_energy": "F 100%"}, {"frequency_cm-1": 245, "symmetry": "Ag", "relative_intensity": null, "raman_active": true, "kinetic_energy": "F 91%"}, {"frequency_cm-1": 245, "symmetry": "B2u (∥ b)", "relative_intensity": 0, "raman_active": false, "kinetic_energy": "F 93%"}, {"frequency_cm-1": 246, "symmetry": "B2g", "relative_intensity": null, "raman_active": true, "kinetic_energy": "F 93%"}, {"frequency_cm-1": 247, "symmetry": "B3u (∥ a)", "relative_intensity": 0, "raman_active": false, "kinetic_energy": "F 91%"}, {"frequency_cm-1": 248, "symmetry": "B1u (∥ c)", "relative_intensity": 0, "raman_active": false, "kinetic_energy": "F 93%"}, {"frequency_cm-1": 249, "symmetry": "B1g", "relative_intensity": null, "raman_active": true, "kinetic_energy": "F 94%"}, {"frequency_cm-1": 270, "symmetry": "B2u (∥ b)", "relative_intensity": 0, "raman_active": false, "kinetic_energy": "F 100%"}, {"frequency_cm-1": 273, "symmetry": "B3u (∥ a)", "relative_intensity": 30, "raman_active": false, "kinetic_energy": "F 68%, V 32%"}, {"frequency_cm-1": 273, "symmetry": "Ag", "relative_intensity": null, "raman_active": true, "kinetic_energy": "F 68%, V 32%"}, {"frequency_cm-1": 275, "symmetry": "B1g", "relative_intensity": null, "raman_active": true, "kinetic_energy": "F 100%"}, {"frequency_cm-1": 280, "symmetry": "B1u (∥ c)", "relative_intensity": 0, "raman_active": false, "kinetic_energy": "F 73%, V 27%"}, {"frequency_cm-1": 282, "symmetry": "Au", "relative_intensity": null, "raman_active": false, "kinetic_energy": "F 100%"}, {"frequency_cm-1": 283, "symmetry": "B2g", "relative_intensity": null, "raman_active": true, "kinetic_energy": "F 72%, V 28%"}, {"frequency_cm-1": 285, "symmetry": "B3g", "relative_intensity": null, "raman_active": true, "kinetic_energy": "F 99%"}, {"frequency_cm-1": 293, "symmetry": "B1u (∥ c)", "relative_intensity": 2, "raman_active": false, "kinetic_energy": "F 85%"}, {"frequency_cm-1": 295, "symmetry": "B3u (∥ a)", "relative_intensity": 0, "raman_active": false, "kinetic_energy": "F 86%"}, {"frequency_cm-1": 296, "symmetry": "Ag", "relative_intensity": null, "raman_active": true, "kinetic_energy": "F 87%"}, {"frequency_cm-1": 297, "symmetry": "B2g", "relative_intensity": null, "raman_active": true, "kinetic_energy": "F 87%"}, {"frequency_cm-1": 300, "symmetry": "B1u (∥ c)", "relative_intensity": 3, "raman_active": false, "kinetic_energy": "F 84%, V 16%"}, {"frequency_cm-1": 302, "symmetry": "B3u (∥ a)", "relative_intensity": 0, "raman_active": false, "kinetic_energy": "F 87%"}, {"frequency_cm-1": 305, "symmetry": "Au", "relative_intensity": null, "raman_active": false, "kinetic_energy": "F 58%, V 42%"}, {"frequency_cm-1": 305, "symmetry": "B3g", "relative_intensity": null, "raman_active": true, "kinetic_energy": "F 58%, V 42%"}, {"frequency_cm-1": 312, "symmetry": "Ag", "relative_intensity": null, "raman_active": true, "kinetic_energy": "F 90%"}, {"frequency_cm-1": 313, "symmetry": "B2g", "relative_intensity": null, "raman_active": true, "kinetic_energy": "F 89%"}, {"frequency_cm-1": 315, "symmetry": "B1g", "relative_intensity": null, "raman_active": true, "kinetic_energy": "F 65%, V 35%"}, {"frequency_cm-1": 315, "symmetry": "B2u (∥ b)", "relative_intensity": 0, "raman_active": false, "kinetic_energy": "F 65%, V 35%"}, {"frequency_cm-1": 326, "symmetry": "Ag", "relative_intensity": null, "raman_active": true, "kinetic_energy": "F 95%"}, {"frequency_cm-1": 327, "symmetry": "B3u (∥ a)", "relative_intensity": 0, "raman_active": false, "kinetic_energy": "F 98%"}, {"frequency_cm-1": 328, "symmetry": "B1u (∥ c)", "relative_intensity": 0, "raman_active": false, "kinetic_energy": "F 97%"}, {"frequency_cm-1": 329, "symmetry": "B2g", "relative_intensity": null, "raman_active": true, "kinetic_energy": "F 97%"}, {"frequency_cm-1": 330, "symmetry": "Ag", "relative_intensity": null, "raman_active": true, "kinetic_energy": "F 67%, V 33%"}, {"frequency_cm-1": 331, "symmetry": "B3u (∥ a)", "relative_intensity": 0, "raman_active": false, "kinetic_energy": "F 63%, V 37%"}, {"frequency_cm-1": 337, "symmetry": "B2g", "relative_intensity": null, "raman_active": true, "kinetic_energy": "F 66%, V 34%"}, {"frequency_cm-1": 337, "symmetry": "B1u (∥ c)", "relative_intensity": 1, "raman_active": false, "kinetic_energy": "F 64%, V 36%"}, {"frequency_cm-1": 378, "symmetry": "Au", "relative_intensity": null, "raman_active": false, "kinetic_energy": "F 100%"}, {"frequency_cm-1": 379, "symmetry": "B3g", "relative_intensity": null, "raman_active": true, "kinetic_energy": "F 100%"}, {"frequency_cm-1": 383, "symmetry": "B2u (∥ b)", "relative_intensity": 0, "raman_active": false, "kinetic_energy": "F 100%"}, {"frequency_cm-1": 384, "symmetry": "B1g", "relative_intensity": null, "raman_active": true, "kinetic_energy": "F 100%"}, {"frequency_cm-1": 391, "symmetry": "B3u (∥ a)", "relative_intensity": 0, "raman_active": false, "kinetic_energy": "F 92%"}, {"frequency_cm-1": 392, "symmetry": "Ag", "relative_intensity": null, "raman_active": true, "kinetic_energy": "F 92%"}, {"frequency_cm-1": 397, "symmetry": "B1u (∥ c)", "relative_intensity": 4, "raman_active": false, "kinetic_energy": "F 90%"}, {"frequency_cm-1": 402, "symmetry": "B2g", "relative_intensity": null, "raman_active": true, "kinetic_energy": "F 90%"}, {"frequency_cm-1": 430, "symmetry": "B2u (∥ b)", "relative_intensity": 31, "raman_active": false, "kinetic_energy": "F 100%", "motion": "stretches V–F"}, {"frequency_cm-1": 430, "symmetry": "B1g", "relative_intensity": null, "raman_active": true, "kinetic_energy": "F 100%", "motion": "stretches V–F"}, {"frequency_cm-1": 435, "symmetry": "Au", "relative_intensity": null, "raman_active": false, "kinetic_energy": "F 100%", "motion": "stretches V–F"}, {"frequency_cm-1": 435, "symmetry": "B3g", "relative_intensity": null, "raman_active": true, "kinetic_energy": "F 100%", "motion": "stretches V–F"}, {"frequency_cm-1": 489, "symmetry": "B3u (∥ a)", "relative_intensity": 38, "raman_active": false, "kinetic_energy": "F 99%", "motion": "stretches V–F"}, {"frequency_cm-1": 493, "symmetry": "Ag", "relative_intensity": null, "raman_active": true, "kinetic_energy": "F 99%", "motion": "stretches V–F"}, {"frequency_cm-1": 501, "symmetry": "B1u (∥ c)", "relative_intensity": 1, "raman_active": false, "kinetic_energy": "F 98%", "motion": "stretches V–F"}, {"frequency_cm-1": 507, "symmetry": "B2g", "relative_intensity": null, "raman_active": true, "kinetic_energy": "F 98%", "motion": "stretches V–F"}, {"frequency_cm-1": 678, "symmetry": "Ag", "relative_intensity": null, "raman_active": true, "kinetic_energy": "F 95%", "motion": "stretches V–F"}, {"frequency_cm-1": 682, "symmetry": "B2g", "relative_intensity": null, "raman_active": true, "kinetic_energy": "F 96%", "motion": "stretches V–F"}, {"frequency_cm-1": 683, "symmetry": "B3u (∥ a)", "relative_intensity": 0, "raman_active": false, "kinetic_energy": "F 96%", "motion": "stretches V–F"}, {"frequency_cm-1": 686, "symmetry": "B1u (∥ c)", "relative_intensity": 1, "raman_active": false, "kinetic_energy": "F 96%", "motion": "stretches V–F"}, {"frequency_cm-1": 694, "symmetry": "B1u (∥ c)", "relative_intensity": 0, "raman_active": false, "kinetic_energy": "F 92%", "motion": "stretches V–F"}, {"frequency_cm-1": 697, "symmetry": "B3u (∥ a)", "relative_intensity": 25, "raman_active": false, "kinetic_energy": "F 92%", "motion": "stretches V–F"}, {"frequency_cm-1": 698, "symmetry": "B2g", "relative_intensity": null, "raman_active": true, "kinetic_energy": "F 92%", "motion": "stretches V–F"}, {"frequency_cm-1": 699, "symmetry": "Ag", "relative_intensity": null, "raman_active": true, "kinetic_energy": "F 91%", "motion": "stretches V–F"}, {"frequency_cm-1": 735, "symmetry": "B2u (∥ b)", "relative_intensity": 98, "raman_active": false, "kinetic_energy": "F 75%, V 25%", "motion": "stretches V–F"}, {"frequency_cm-1": 736, "symmetry": "Au", "relative_intensity": null, "raman_active": false, "kinetic_energy": "F 74%, V 26%", "motion": "stretches V–F"}, {"frequency_cm-1": 744, "symmetry": "B1g", "relative_intensity": null, "raman_active": true, "kinetic_energy": "F 74%, V 26%", "motion": "stretches V–F"}, {"frequency_cm-1": 745, "symmetry": "B3g", "relative_intensity": null, "raman_active": true, "kinetic_energy": "F 74%, V 26%", "motion": "stretches V–F"}, {"frequency_cm-1": 747, "symmetry": "Ag", "relative_intensity": null, "raman_active": true, "kinetic_energy": "F 65%, V 35%", "motion": "stretches V–F"}, {"frequency_cm-1": 751, "symmetry": "B1u (∥ c)", "relative_intensity": 9, "raman_active": false, "kinetic_energy": "F 83%, V 17%", "motion": "stretches V–F"}, {"frequency_cm-1": 752, "symmetry": "B3u (∥ a)", "relative_intensity": 8, "raman_active": false, "kinetic_energy": "F 60%, V 40%", "motion": "stretches V–F"}, {"frequency_cm-1": 756, "symmetry": "B3u (∥ a)", "relative_intensity": 54, "raman_active": false, "kinetic_energy": "F 83%, V 17%", "motion": "stretches V–F"}, {"frequency_cm-1": 762, "symmetry": "B2g", "relative_intensity": null, "raman_active": true, "kinetic_energy": "F 80%, V 20%", "motion": "stretches V–F"}, {"frequency_cm-1": 766, "symmetry": "Ag", "relative_intensity": null, "raman_active": true, "kinetic_energy": "F 77%, V 23%", "motion": "stretches V–F"}, {"frequency_cm-1": 766, "symmetry": "B1u (∥ c)", "relative_intensity": 100, "raman_active": false, "kinetic_energy": "F 61%, V 39%", "motion": "stretches V–F"}, {"frequency_cm-1": 775, "symmetry": "B2g", "relative_intensity": null, "raman_active": true, "kinetic_energy": "F 59%, V 41%", "motion": "stretches V–F"}, {"frequency_cm-1": 776, "symmetry": "Au", "relative_intensity": null, "raman_active": false, "kinetic_energy": "F 67%, V 33%", "motion": "stretches V–F"}, {"frequency_cm-1": 780, "symmetry": "B2u (∥ b)", "relative_intensity": 2, "raman_active": false, "kinetic_energy": "F 66%, V 34%", "motion": "stretches V–F"}, {"frequency_cm-1": 780, "symmetry": "B1u (∥ c)", "relative_intensity": 0, "raman_active": false, "kinetic_energy": "F 59%, V 41%", "motion": "stretches V–F"}, {"frequency_cm-1": 785, "symmetry": "B3g", "relative_intensity": null, "raman_active": true, "kinetic_energy": "F 66%, V 34%", "motion": "stretches V–F"}, {"frequency_cm-1": 788, "symmetry": "B1g", "relative_intensity": null, "raman_active": true, "kinetic_energy": "F 66%, V 34%", "motion": "stretches V–F"}, {"frequency_cm-1": 793, "symmetry": "Ag", "relative_intensity": null, "raman_active": true, "kinetic_energy": "F 69%, V 31%", "motion": "stretches V–F"}, {"frequency_cm-1": 799, "symmetry": "B2g", "relative_intensity": null, "raman_active": true, "kinetic_energy": "F 69%, V 31%", "motion": "stretches V–F"}, {"frequency_cm-1": 808, "symmetry": "B3u (∥ a)", "relative_intensity": 0, "raman_active": false, "kinetic_energy": "F 71%, V 29%", "motion": "stretches V–F"}, {"frequency_cm-1": 815, "symmetry": "B1u (∥ c)", "relative_intensity": 0, "raman_active": false, "kinetic_energy": "F 68%, V 32%", "motion": "stretches V–F"}, {"frequency_cm-1": 829, "symmetry": "Ag", "relative_intensity": null, "raman_active": true, "kinetic_energy": "F 58%, V 42%", "motion": "stretches V–F"}, {"frequency_cm-1": 835, "symmetry": "B3u (∥ a)", "relative_intensity": 0, "raman_active": false, "kinetic_energy": "F 55%, V 45%", "motion": "stretches V–F"}, {"frequency_cm-1": 847, "symmetry": "B2g", "relative_intensity": null, "raman_active": true, "kinetic_energy": "F 58%, V 42%", "motion": "stretches V–F"}]}, "ground_state": {"method": "r²SCAN+rVV10", "program": "dft", "energy_above_hull_meV_per_atom": 0, "magnetic_order": "none"}, "notes_on_the_results": {"notes": ["The second strongest line, at 735 cm⁻¹, is 98% as strong as the strongest, so a small error could make them change places.", "The Born charges, as means over directions and each element's atoms, are 4.67 for V and −0.93 for F. A line's dipole needn't follow from the mean Born charges, since their principal values run from −3.04 to −0.31 for F.", "The lowest vibration at Γ, at 16 cm⁻¹, is too near zero to tell whether the crystal would distort.", "The remaining notes are on the crystal's structure and ground state.", "Its volume ends 9% smaller than in the measured structure from which it began. The calculation leaves out thermal and zero-point expansion."]}, "run_times": {"this_property": ["r²SCAN+rVV10 finite-difference Γ-point phonons with their ground state (48 atoms, 18 k-points): 5.5 min on 16 vCPUs (AMD EPYC).", "r²SCAN DFPT permittivity and Born charges with their ground state (48 atoms, 18 k-points, further k-points of its own for the field's response): 53 s on 16 vCPUs (AMD EPYC).", "Together these used 1.7 vCPU-hours."]}}